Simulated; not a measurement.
{"formula": "RbPd(SO4)2", "space_group": "P-1", "property": "electric field gradients and quadrupole couplings", "method": {"name": "r²SCAN", "program": "dft", "known_error": "In our tests on 74 crystals, none a known magnet or with a U, 83 quadrupole couplings lay typically 10% from the measured ones, but small ones can be far off, and in four salts with nearly degenerate d orbitals Fe's Mössbauer splittings were mostly 1.6 to 3 times too large."}, "notes": ["The gradients are for atoms at rest. Vzz is the tensor's principal value of largest size. A coupling is the size of eQVzz/h, for the isotope's tabulated quadrupole moment Q (Stone, IAEA, INDC(NDS)-0833, 2021). A site's number counts its element's sites in the structure's order.", "The gradients are those of the magnetic state, whose order, uneven filling of the orbitals or slight distortion can give a site a gradient or an asymmetry that the structure's symmetry forbids. Where it makes a site's atoms differ, the largest is given. An NQR line leaves out the hyperfine field of that order, which would split it.", "The remaining notes are on the crystal's structure and ground state.", "r²SCAN can choose the wrong magnetic order, or give one to a crystal that really has none."], "caution": "Some of these results are doubtful; see the notes after them.", "values": {"sites": {"Rb": {"Vzz_1e21_V_per_m2": -2.21, "asymmetry": 0.26, "Vzz_axis": "at 23° to its shortest bond (to O)", "isotope": "87Rb", "quadrupole_coupling_size_MHz": 7.14, "highest_NQR_line_MHz": 3.61}, "Pd": {"Vzz_1e21_V_per_m2": null}, "S": {"Vzz_1e21_V_per_m2": -4.38, "asymmetry": 0.91, "isotope": "33S", "quadrupole_coupling_size_MHz": 7.35, "highest_NQR_line_MHz": 4.15}, "O1": {"Vzz_1e21_V_per_m2": 13.1, "asymmetry": 0.48, "isotope": "17O", "quadrupole_coupling_size_MHz": 8.12, "highest_NQR_line_MHz": 2.34}, "O2": {"Vzz_1e21_V_per_m2": 12.9, "asymmetry": 0.49, "isotope": "17O", "quadrupole_coupling_size_MHz": 8.0, "highest_NQR_line_MHz": 2.3}, "O3": {"Vzz_1e21_V_per_m2": 11.9, "asymmetry": 0.17, "isotope": "17O", "quadrupole_coupling_size_MHz": 7.36, "highest_NQR_line_MHz": 2.19}, "O4": {"Vzz_1e21_V_per_m2": 11.7, "asymmetry": 0.16, "isotope": "17O", "quadrupole_coupling_size_MHz": 7.21, "highest_NQR_line_MHz": 2.15}}}, "structure": {"cell": {"a": 4.187, "b": 5.014, "c": 8.917, "alpha": 77.16, "beta": 88.89, "gamma": 74.88}, "sites": [["Rb", "1a", 0, 0, 0], ["Pd", "1g", 0, 0.5, 0.5], ["S", "2i", 0.4562, 0.6221, 0.7343], ["O", "2i", 0.2169, 0.7323, 0.5942], ["O", "2i", 0.2383, 0.5856, 0.3108], ["O", "2i", 0.3206, 0.4573, 0.8612], ["O", "2i", 0.4582, 0.1341, 0.2348]], "relaxed_in": "r²SCAN", "starting_structure": "a calculated one from the Alexandria database"}, "ground_state": {"method": "r²SCAN", "program": "dft", "energy_above_hull_meV_per_atom": 37, "magnetic_order": "ferromagnetic", "kind_of_order_is_decided_in_this_method": false}, "notes_on_the_results": {"notes": ["In 10²¹ V/m², Vzz comes out as −23.2 (asymmetry 0.46) at Pd. That isn't given as a value, since it's what is left of large parts that cancel, on which our codes have disagreed.", "Where the asymmetry is near 1, Vzz's sign and axis say little.", "The remaining notes are on the crystal's structure and ground state.", "The crystal lies 37 meV per atom above another structure of this formula, one from OQMD in space group P-1 too but with its atoms arranged differently.", "The magnetic order is undecided, since the lowest states are too close to rank with confidence.", "Without a U, the gap in r²SCAN of a compound with moments on an open d shell can be several times too narrow."]}, "run_times": {"this_property": ["r²SCAN single point with electric field gradients (12 atoms, 224 k-points, spin-polarised): 32 s on 16 vCPUs (Intel Xeon)."]}}